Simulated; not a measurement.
{"formula": "CaZnAs", "space_group": "C2/m", "property": "Seebeck coefficient against doping and temperature", "of": {"carriers": "electrons"}, "method": {"name": "Boltzmann equation at a constant relaxation time, on r²SCAN's bands with spin–orbit coupling", "program": "The DFT code and BoltzTraP2 26.3.1", "known_error": "In our tests on 18 doped crystals with gaps under 1 eV in r²SCAN, it missed 76 measured coefficients by 24 μV/K in the median, and nine in ten by under 100."}, "notes": ["BoltzTraP2 interpolated the bands from 555 k-points that symmetry leaves distinct, and misses further points near the edges by about 1 meV.", "The undoped values hang on the gap, and the coefficient above all on the assumption that electrons and holes have the same relaxation time. At 300 K they hold only for a perfect crystal, since a real one's defects can outnumber so few carriers. At 300 K the coefficient can be tens of μV/K off, since the sums count no state over 18 kT from the Fermi level.", "Each mass is that of one parabolic band with as many electrons and the same conductivity or Seebeck coefficient. Those are of the electrons alone, and count the undoped crystal's own among them.", "The values without an axis are for grains of all orientations side by side. In so low a symmetry the axes are the conductivity's principal ones, which are found anew at each doping and temperature.", "While one sign of carrier conducts, the coefficient depends on how the relaxation time changes with energy, and not on its length. The second set of values has scattering in proportion to the density of states, which in doped crystals missed measurements by more, nearly always falling short, and sometimes had the wrong sign.", "Doping only moves the Fermi level in the static crystal's bands, which is crude at 10²¹ per cm³. Phonon drag and polarons are left out, and whether the crystal can be so doped or so heated isn't calculated."], "caution": "Some of these results are doubtful; see the notes after them.", "structure": {"cell": {"a": 10.035, "b": 4.213, "c": 6.537, "beta": 100.32}, "sites": [["Ca", "4i", 0.1211, 0, 0.2845], ["Zn", "4i", 0.3887, 0, 0.0662], ["As", "4i", 0.1743, 0, 0.7484]], "relaxed_in": "r²SCAN", "starting_structure": "a calculated one from the Open Quantum Materials Database"}, "values": {"net_doping_per_cm3": [1e+18, 1e+19, 1e+20, 1e+21], "seebeck_coefficient_microvolt_per_K": {"300 K": [-427, -233, -82, -69], "600 K": [-527, -355, -194, -119], "900 K": [-116, -409, -285, -158]}, "seebeck_coefficient_with_scattering_by_density_of_states_microvolt_per_K": {"300 K": [-387, -195, -33, 3], "600 K": [-454, -271, -86, 12], "900 K": [-125, -299, -147, -18]}, "seebeck_coefficient_by_axis_microvolt_per_K": {"best conducting": {"300 K": [-424, -230, -75, -73], "600 K": [-518, -338, -172, -120], "900 K": [-22, -398, -262, -149]}, "second": {"300 K": [-425, -231, -79, -55], "600 K": [-515, -343, -178, -105], "900 K": [-169, -376, -262, -160]}, "third": {"300 K": [-474, -278, -139, -81], "600 K": [-613, -476, -304, -136], "900 K": [-227, -504, -373, -168]}}, "conductivity_over_relaxation_time_1e18_per_ohm_m_s": {"300 K": [0.069, 0.69, 6.1, 34], "600 K": [0.059, 0.56, 5.0, 32], "900 K": [0.2, 0.47, 4.0, 30]}, "conductivity_over_relaxation_time_by_axis_1e18_per_ohm_m_s": {"best conducting": {"300 K": [0.11, 1.0, 8.9, 39], "600 K": [0.084, 0.8, 6.7, 36], "900 K": [0.26, 0.6, 5.0, 33]}, "second": {"300 K": [0.091, 0.9, 7.8, 36], "600 K": [0.074, 0.71, 6.0, 35], "900 K": [0.24, 0.55, 4.5, 33]}, "third": {"300 K": [0.011, 0.12, 1.7, 26], "600 K": [0.019, 0.18, 2.2, 26], "900 K": [0.11, 0.26, 2.5, 25]}}, "undoped_seebeck_coefficient_microvolt_per_K": {"300 K": -211, "600 K": -63, "900 K": -11}, "undoped_seebeck_coefficient_with_scattering_by_density_of_states_microvolt_per_K": {"300 K": -525, "600 K": -198, "900 K": -46}, "undoped_seebeck_coefficient_by_axis_microvolt_per_K": {"best conducting": {"300 K": 45, "600 K": 65, "900 K": 85}, "second": {"300 K": -572, "600 K": -204, "900 K": -71}, "third": {"300 K": 20, "600 K": -78, "900 K": -127}}, "undoped_conductivity_over_relaxation_time_1e18_per_ohm_m_s": {"300 K": 1.3e-05, "600 K": 0.014, "900 K": 0.2}, "undoped_conductivity_over_relaxation_time_by_axis_1e18_per_ohm_m_s": {"best conducting": {"300 K": 1.8e-05, "600 K": 0.019, "900 K": 0.26}, "second": {"300 K": 1.6e-05, "600 K": 0.017, "900 K": 0.22}, "third": {"300 K": 5.1e-06, "600 K": 0.0061, "900 K": 0.1}}, "undoped_carriers_of_each_sign_per_cm3": {"300 K": 110000000000000.0, "600 K": 1.4e+17, "900 K": 2.3e+18}, "fermi_level_above_the_conduction_band_bottom_eV": {"300 K": [-0.07, 0.0, 0.12, 0.28], "600 K": [-0.19, -0.07, 0.07, 0.26], "900 K": [-0.29, -0.19, 0.0, 0.23]}, "conductivity_mass_in_electron_masses": {"300 K": [0.41, 0.41, 0.46, 0.83], "600 K": [0.49, 0.5, 0.57, 0.88], "900 K": [0.66, 0.66, 0.71, 0.93]}, "seebeck_mass_in_electron_masses": {"300 K": [0.6, 0.59, 0.62, 2.4], "600 K": [0.77, 0.79, 0.98, 2.2], "900 K": [1.2, 1.2, 1.4, 2.2]}, "highest_power_factor_over_relaxation_time_1e10_W_per_m_K2_s": {"300 K": 16, "600 K": 45, "900 K": 76}, "doping_at_that_power_factor_per_cm3": {"300 K": 1e+21, "600 K": 1e+21, "900 K": 1e+21}, "seebeck_coefficient_at_that_power_factor_microvolt_per_K": {"300 K": -69, "600 K": -119, "900 K": -158}, "with_a_coefficient_of_at_least_100_microvolt_per_K": {"highest_power_factor_over_relaxation_time_1e10_W_per_m_K2_s": {"300 K": 4.5}, "doping_at_that_power_factor_per_cm3": {"300 K": 3e+19}, "seebeck_coefficient_at_that_power_factor_microvolt_per_K": {"300 K": -148}}, "gap_of_these_bands_eV": 0.62}, "ground_state": {"method": "r²SCAN", "program": "dft", "energy_above_hull_meV_per_atom": 80, "magnetic_order": "none"}, "notes_on_the_results": {"notes": ["The undoped crystal's own electrons and holes change the coefficient by 10 μV/K or more up to 10¹⁸ per cm³ at 600 K and up to 10¹⁹ at 900 K, and the second set's often at heavier doping and lower temperature too. Those values hang on the gap, and on giving electrons and holes the same relaxation time. r²SCAN usually makes a gap too narrow. HSE06 gives these bands a gap of 0.77 eV.", "The bands have a gap of 0.62 eV, against a gap of 0.63 eV without spin–orbit coupling.", "Within 0.3 eV of their bottom, the conduction bands have minima at the zone-boundary point k = (0, 0, 0.5) (one valley), at a point near k = (0, 0.35, 0) (2 valleys, 0.20 eV higher) and at a point near k = (0.36, 0.28, 0.23) (4 valleys, 0.26 eV higher). Here k is in the reciprocal axes of the conventional cell. Valleys with a barrier of under 15 meV between them count as one.", "The highest power factor is sought among the dopings of 10¹⁷ to 10²¹ per cm³ that give the coefficient the carriers' own sign, and leave the Fermi level within 0.5 eV of the gap. At 300, 600 and 900 K it is still rising at one of those limits. At 300 K its coefficient is under 100 μV/K in size, so the carriers' own conduction of heat would leave a poor thermoelectric.", "The remaining notes are on the crystal's structure and ground state.", "At its size, the gap in r²SCAN is typically 20 to 40% too narrow, by our tests, and can be under half the real one."]}, "run_times": {"this_property": ["r²SCAN+SOC single point with band energies, 3 runs (6 atoms, 162 k-points): from 22 s (bands at 86 k-points) to 42 s (bands at 267 k-points) on 16 vCPUs (Intel Xeon), summing to 1.7 min.", "BoltzTraP2, band interpolation and Boltzmann transport (6 atoms, 5 bands, 555 irreducible k-points): 6 s on 4 vCPUs (AMD EPYC).", "BoltzTraP2, band interpolation and search for valleys (6 atoms, 5 bands, 555 irreducible k-points): 4 s on 4 vCPUs (AMD EPYC).", "Together these used 27 vCPU-minutes."]}}